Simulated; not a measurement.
{"formula": "KH4F5", "space_group": "I4_1/a", "property": "lattice thermal conductivity", "of": {"temperature_K": 300}, "method": {"name": "the phonons' Boltzmann equation with three-phonon, four-phonon and isotope scattering, and wave-like tunnelling between branches, on forces from r²SCAN", "program": "The DFT code, phono3py 4.13 and FourPhonon 1.3, with our own scripts for the force constants", "known_error": "In our tests near 300 K, some in PBEsol, crystals that were too anharmonic for this method or had imaginary modes came out at 0.3 to 4 times the measured value."}, "notes": ["An element's sites are numbered in the order in which the structure lists them.", "Wavevectors q are in the reciprocal axes of the conventional cell.", "The remaining notes are on the crystal's structure and ground state.", "The gap of a halide in r²SCAN is typically 25 to 35% too narrow, by our tests."], "caution": "Some of these results are doubtful; see the notes after them.", "values": {"conductivity_W_per_m_K": null}, "structure": {"origin_choice": 2, "cell": {"a": 6.215, "c": 12.791}, "sites": [["K", "4a", 0, 0.25, 0.125], ["H", "16f", 0.1218, 0.0961, 0.6885], ["F", "4b", 0, 0.25, 0.625], ["F", "16f", 0.2045, 0.4927, 0.2714]], "relaxed_in": "r²SCAN", "starting_structure": "a measured one from the Crystallography Open Database"}, "ground_state": {"method": "r²SCAN", "program": "dft", "energy_above_hull_meV_per_atom": 0, "magnetic_order": "none"}, "notes_on_the_results": {"notes": ["The conductivity isn't settled, since in displacements as large as thermal motion's at 300 K the cubic forces are 34.7% of the harmonic ones, and we trust force constants of the lattice at rest only up to 30%. The fitted force constants give no imaginary phonon.", "Its phonons' widths are on average 42.4% of their frequencies, counting none as over 100%, where we trust this perturbation theory only up to 8%. Without four-phonon scattering, whose calculated rates are unsure once they are so high, the mean width would be 9.4%. The solution itself came to 1.07 W/(m K), as a mean over directions. That and the figures below may be far off, and count as no values. In our tests, crystals that were too anharmonic mostly came out at 0.4 to 0.9 times their measured conductivities, but CuI at 4 times. The force constants were fitted to the forces in 70 randomly displaced supercells, with Born charges found by perturbation theory with r²SCAN.", "By direction, the solution came to 1.11 W/(m K) in the plane of a and b, and 1.00 along c.", "The heat capacity is 2.12 MJ/(m³ K). In displacements as large as classical thermal motion's, the cubic forces are 35% of the harmonic ones. The strongest bonds set that figure, which says little of a loosely held atom. Over all the modes, most of which carry little heat, the phonons' widths are on average 42.4% of their frequencies, and would be 9.4% without four-phonon scattering. Four-phonon collisions make 53% of the scattering of those that carry the heat.", "Half of the heat is carried by phonons below 35 cm⁻¹, and nine tenths below 129, in a spectrum that reaches 3348 and whose widest gap runs from 1003 to 3029. Half is carried by free paths of over 1.2 nm, in modes that hold 0.95% of the heat capacity. Half is carried by phonons that are faster than 1.7 km/s, and half by those that live longer than 0.62 ps. These medians follow whichever modes still carry the heat, so more scattering can raise them.", "By frequency, in steps of 20 cm⁻¹ from zero, the shares of the heat are 24, 39, 13, 5, 4, 3, 5 and 3%, with 4% above 160. By branch, counted from the lowest at each wavevector, the first 6 carry 29, 31, 15, 2, 1 and 1%, and the other 54 together 21%.", "These are the 8 modes with the largest shares of the heat on this mesh of 294 wavevectors, each with its number of equivalent wavevectors, its frequency, speed and lifetime, and their joint share: branch 1 at q = (1/7, 0, 0), ×4, 13 cm⁻¹, 2.2 km/s, 2.6 ps, 4.9%; branch 2 at q = (1/7, 0, 1/3), ×8, 23 cm⁻¹, 2.1 km/s, 1.4 ps, 4.8%; branch 1 at q = (1/7, 0, 1/3), ×8, 20 cm⁻¹, 1.7 km/s, 2.2 ps, 4.6%; branch 2 at q = (1/7, 0, 0), ×4, 13 cm⁻¹, 1.7 km/s, 3.3 ps, 4.0%; branch 3 at q = (1/7, 0, 0), ×4, 23 cm⁻¹, 3.0 km/s, 1.0 ps, 3.6%; branch 2 at q = (0, 0, 1/3), ×2, 18 cm⁻¹, 2.1 km/s, 3.3 ps, 3.4%; branch 1 at q = (0, 0, 1/3), ×2, 18 cm⁻¹, 2.1 km/s, 3.3 ps, 3.4%; branch 3 at q = (1/7, 0, 1/3), ×8, 37 cm⁻¹, 2.9 km/s, 0.43 ps, 2.6%. The modes nearest Γ also stand for the longer waves that the mesh misses, so their shares, and those of the lowest frequencies, depend on the mesh. The four-phonon rates are sampled at random, so the lifetime and share of a mode that is scattered mostly that way can be far off.", "It would be 15% higher without four-phonon scattering, the same with one isotope of each element, and the same by relaxation times, which treat every collision as resisting the flow. Tunnelling between modes gives 91% of it, or 0.97 W/(m K), which is left out of the shares of the heat above. In grains of 100 nm, whose walls scatter every phonon, it is 1.07 W/(m K), or 100% as much. That includes 0.97 W/(m K) of tunnelling, which was calculated again with the walls' scattering added to the modes' widths. Of the heat in those grains, tunnelling aside, half is carried below 35 cm⁻¹ and nine tenths below 130, and the lowest three branches carry 74%. With tunnelling, the conductivity within such a grain is 1.10 W/(m K) along a, 1.10 along b and 1.00 along c. Tunnelling isn't calculated again for the mean values without four-phonon scattering and with one isotope of each element, but is held at 0.97 W/(m K).", "By the fitted force constants, the lowest optical mode at Γ is 67 cm⁻¹, with 76% of its kinetic energy on F (76% on F2) and 22% on K; and the lowest mode of the waves that double the cell, at q = (1/2, 0, 1/2), is 40 cm⁻¹, with 59% of its kinetic energy on F (54% on F2) and 39% on K. Under 40 cm⁻¹ the fit can be off by tens of cm⁻¹, and can hide a weak instability. A mode can be low because its atoms are heavy, so these shares needn't show which atom is held most loosely.", "At 300 K its phonons are strongly damped. Heat then also shifts their frequencies, which is left out, and can change the value by a third or more. The widths and the four-phonon share may be too high, and the conductivity too low, since the crystal has stiff bonds, with phonons up to 3348 cm⁻¹, and where such bonds swing, as in a molecular ion, this method can overstate four-phonon scattering. Hydrogen's zero-point motion is large, and its effect on the force constants is left out. In our test, r²SCAN gave LiH 1.5 times its measured conductivity, and NaH 3 times a pressed pellet's.", "A separate calculation of its harmonic spectrum, by frozen waves, found no imaginary mode at its own wavevectors.", "The remaining notes are on the crystal's structure and ground state.", "Its volume ends 8% smaller than in the measured structure from which it began, which is beyond the usual error."]}, "run_times": {"this_property": ["Drawing of randomly displaced supercells: 2 s on 4 vCPUs (AMD EPYC).", "r²SCAN single point, 46 runs: from 4 s (80 atoms, 4 k-points) to 13 s (100 atoms, 9 k-points) on 16 vCPUs, summing to 5.7 min.", "r²SCAN single point, 28 runs: from 9 s (60 atoms, 2 k-points) to 14 s (60 atoms, 4 k-points) on 4 vCPUs (AMD EPYC), summing to 5.0 min.", "r²SCAN DFPT permittivity and Born charges with their ground state (20 atoms, 36 k-points, further k-points of its own for the field's response): 9 s on 16 vCPUs (AMD EPYC).", "phono3py and FourPhonon, phonon Boltzmann transport with three-phonon scattering and randomly sampled four-phonon processes, after a fit of force constants to given forces (20 atoms, 294 three-phonon q-points): 4.2 min on 16 vCPUs (AMD EPYC).", "Together these used 3.0 vCPU-hours."]}}